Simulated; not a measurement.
{"material": "amorphous Al₄₀Hf₃₆Ta₂₄ oxide", "nominal_atomic_percent": {"Al": 13.7, "Hf": 12.33, "O": 65.75, "Ta": 8.22}, "how_its_cells_were_made": "The learned potential PET-MAD-S 1.6 cooled 6 melts of about 100 atoms (starting temperature 4100 to 4500 K) at 90 to 99 K/ps, with its pressure corrected to DFT's, to 45% of their starting temperature, and then to 300 K in a few ps. VASP, in r²SCAN+rVV10 without spin, then relaxed each glass's atoms and volume at 0 K. Springs kept the hot anions from pairing. So fast a quench leaves more disorder than a real glass has, and the composition may really crystallise or unmix.", "cell": "Number 5 of 6. One cell's values scatter about the glass's.", "atoms_in_the_cell": {"Al": 14, "Hf": 13, "O": 67, "Ta": 8}, "structure": {"method": "A learned potential's quench, last relaxed in r²SCAN+rVV10 by our DFT code.", "cubic_cell_side_angstrom": 10.668, "positions_angstrom": {"Al": [[10.26, 1.39, 1.57], [3.41, 5.27, 2.39], [8.6, 9.03, 9.89], [10.19, 9.93, 3.95], [2.11, 3.49, 6.82], [1.81, 6.66, 6.97], [1.82, 1.36, 4.07], [10.01, 5.69, 6.12], [10.61, 7.48, 8.79], [7.54, 9.06, 2.37], [9.26, 8.53, 6.48], [5.93, 1.03, 1.86], [1.53, 9.61, 6.26], [1.12, 7.14, 4.1]], "Hf": [[8.03, 3.22, 3.42], [4.29, 8.06, 5.4], [6.7, 9.13, 7.87], [8.37, 1.7, 9.59], [4.1, 0.58, 6.73], [10.18, 2.22, 5.86], [4.83, 2.99, 4.6], [7.04, 5.95, 5.74], [0.72, 4.26, 3.31], [6.97, 0.14, 4.75], [3.28, 8.97, 9.09], [5.66, 7.17, 0.05], [7.23, 3.0, 6.9]], "O": [[2.02, 7.84, 5.47], [7.9, 10.5, 9.19], [3.78, 8.63, 3.43], [4.52, 3.05, 0.73], [0.01, 5.86, 4.49], [5.64, 6.78, 4.44], [8.89, 2.07, 7.66], [2.38, 4.02, 1.84], [2.45, 0.28, 5.42], [9.91, 4.32, 1.9], [6.78, 1.64, 0.44], [10.01, 6.87, 1.51], [5.28, 9.83, 5.47], [8.21, 1.78, 5.18], [3.17, 4.29, 8.23], [7.42, 6.08, 0.78], [0.0, 7.11, 7.03], [7.85, 9.78, 6.34], [8.32, 3.73, 10.42], [10.53, 9.37, 5.65], [8.57, 9.09, 1.0], [2.11, 6.0, 3.26], [2.26, 0.23, 2.53], [8.96, 8.35, 8.22], [6.0, 7.49, 6.84], [0.89, 2.34, 7.53], [0.33, 8.45, 3.34], [3.39, 2.17, 3.5], [1.8, 7.53, 8.6], [9.75, 3.55, 4.41], [2.17, 10.21, 10.17], [8.62, 7.07, 5.73], [8.44, 9.57, 3.82], [4.6, 6.09, 1.45], [10.21, 1.3, 10.39], [3.65, 2.71, 6.2], [4.36, 7.18, 9.12], [10.43, 10.39, 2.11], [6.18, 1.91, 3.43], [5.6, 5.15, 9.79], [1.39, 3.0, 5.01], [8.63, 4.62, 6.59], [4.29, 0.63, 1.35], [3.22, 9.23, 7.01], [3.09, 1.16, 8.33], [9.99, 6.01, 9.63], [0.89, 10.24, 7.85], [1.91, 8.35, 1.26], [6.41, 7.74, 2.13], [7.8, 5.51, 3.68], [6.99, 8.17, 9.66], [3.6, 6.39, 6.64], [6.34, 10.26, 2.73], [1.97, 2.11, 10.57], [5.87, 1.54, 6.13], [10.44, 8.71, 10.09], [6.59, 2.74, 8.84], [5.05, 10.08, 8.33], [4.66, 4.68, 3.5], [6.7, 4.03, 1.9], [1.13, 5.01, 6.7], [8.73, 1.84, 2.25], [5.97, 4.77, 7.16], [0.93, 2.22, 2.46], [4.42, 8.82, 0.32], [6.65, 3.88, 5.05], [0.08, 0.86, 4.52]], "Ta": [[6.25, 5.9, 2.73], [1.37, 0.97, 9.03], [3.34, 9.49, 1.85], [2.87, 2.12, 1.49], [4.52, 5.49, 8.11], [9.15, 5.37, 0.49], [0.01, 8.6, 1.34], [6.2, 3.51, 0.04]]}}, "density": {"method": "The volume that VASP's r²SCAN+rVV10 gave after the learned potential's quench.", "known_error": "It was 4% from the measured density (root mean square) in 45 oxide glasses and dense films.", "g_per_cm3": 7.14}, "thermal_conductivity": {"method": "Calculated by the harmonic theory of Allen and Feldman, in r²SCAN+rVV10 without spin, by our plane-wave PAW DFT code. That relaxed the cell's atoms again at its volume, to 0.003 eV/Å, and found its force constants by perturbation theory, at 500 eV and Γ. They were interpolated to 4×4×4 wavevectors, with the long-ranged forces of the Born charges. A mode's diffusivity sums its couplings to the others by the heat flux, and we gave that sum's delta function a Gaussian's standard deviation of 1.3 meV, which is four spacings of the lower half of the modes. The modes have Bose–Einstein statistics, and the structure is frozen at every temperature. Anharmonicity, the long free paths of sound waves, any electrons' heat and a film's interfaces are left out.", "known_error": "It usually reads low, and it failed its check on films. For about 55 bulk oxide glasses at room temperature, it gave a median 0.8 of the measured value, and 0.65 to 1.1 for eight in ten. About a quarter of those were measured as diffusivities, which we multiplied by our own heat capacities. For 19 oxide and nitride films the median was 0.8 too, but that range was 0.5 to 1.6, and it predicted the changes between one laboratory's films no better than assuming none. In–Zn and In–Ga–Zn oxides read 0.45 to 0.75, and no oxide of Hf or Zr could be checked. Other temperatures are nearly unchecked, and the cold values can be much lower still, as Si₃N₄'s was at 100 K.", "at_300_k_w_per_m_k": 0.878, "along_x_y_and_z_at_300_k_w_per_m_k": [0.897, 0.854, 0.882], "by_temperature_w_per_m_k": {"100 K": 0.368, "150 K": 0.548, "200 K": 0.691, "250 K": 0.798, "300 K": 0.878, "400 K": 0.982, "500 K": 1.04, "600 K": 1.08}}, "dielectric_response": {"method": "Perturbation theory in r²SCAN+rVV10 by our DFT code, on a shifted 2×2×2 mesh, with the ions' part from the harmonic modes at Γ. One soft mode can dominate that part in a cell.", "known_error": "These weren't themselves checked against measurements. In 356 oxide cells both constants were a median 2% above those of a method in VASP, whose static constant erred by about 25% against measured oxides. That one was 1.6 to 1.8 times too high for five of nine films with much La or Zr, and only 0.4 to 0.6 of the four highest measured constants, those of Nb₂O₅, SrTa₂O₆, LaLuO₃ and a bismuth borate.", "electronic_dielectric_constant": 3.89, "static_dielectric_constant": 15.9, "mean_born_charges_e": {"Al": 3.05, "Hf": 4.86, "O": -2.28, "Ta": 5.9}}, "run_times": ["r²SCAN+rVV10 relaxation, perturbation theory with a field and Allen–Feldman sums in our DFT code (102 atoms): 659 s on 16 vCPUs (AMD EPYC)."]}